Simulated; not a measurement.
{"formula": "GdAsS", "space_group": "Pnma", "property": "relaxed structure and formation energy", "method": {"name": "r²SCAN", "program": "dft", "known_error": "On compounds other than oxides and halides in our tests, it missed measured formation enthalpies by 0.06 eV per atom and volumes by 1.6% on average. Its competing phases and elements may have used one too. Put on one zero, their energies agreed within 0.13 meV per atom in nine of ten, but about one magnetic run in fifty ended in another state."}, "notes": ["A learned potential took the relaxation's first steps, and DFT finished it. No distortion of lower symmetry was looked for, except any that an order of spins or orbitals brings, so the crystal may be unstable against one.", "The hull is built from a list of measured and predicted phases of these elements, in the same method. Most of those were relaxed by a learned potential and then loosely by DFT, which in a few left the potential's cell as it was.", "r²SCAN can choose the wrong magnetic order in a metal."], "caution": "Some of these results are doubtful; see the notes after them.", "values": {"formation_energy_eV_per_atom": -1.775, "energy_above_hull_meV_per_atom": 0, "cohesive_energy_eV_per_atom": 5.06, "band_gap_eV": 0.0, "states_at_fermi_level_per_eV_per_atom": 0.002, "unenhanced_sommerfeld_coefficient_mJ_per_K2_per_mol_of_atoms": 0.004, "density_g_per_cm3": 6.85, "volume_Å3_per_atom": 21.36, "magnetic_order": "antiferromagnetic", "kind_of_order_is_decided_in_this_method": true, "net_moment_μB_per_formula_unit": 0.0, "dimensions_of_bonding": 3, "is_polar": false, "nearest_neighbours_Å": {"As–As": 2.53, "Gd–S": 2.82}, "neighbours": {"Gd": "5 S (2 at 2.82, 2 at 2.83 and 1 at 2.87 Å) and 4 As (1 at 3.09, 2 at 3.18 and 1 at 3.20 Å)", "As": "4 As (2 at 2.53 and 2 at 2.96 Å, the nearest two 99° apart) and 4 Gd (1 at 3.09, 2 at 3.18 and 1 at 3.20 Å)", "S": "5 Gd (2 at 2.82, 2 at 2.83 and 1 at 2.87 Å)"}, "shortest_distances_of_other_pairs_Å": {"Gd–Gd": 3.84}, "lowest_mixture_of_other_formulas": [{"formula": "Gd2S3", "space_group": "Pnma", "share_of_atoms": 0.556, "formation_energy_eV_per_atom": -2.356, "structure_is_from": "the Materials Project"}, {"formula": "GdAs", "space_group": "Fm-3m", "share_of_atoms": 0.222, "formation_energy_eV_per_atom": -1.746, "structure_is_from": "the Materials Project"}, {"formula": "As", "share_of_atoms": 0.222}], "energy_above_that_mixture_meV_per_atom": -78}, "structure": {"cell": {"a": 17.126, "b": 3.844, "c": 3.894}, "sites": [["Gd", "4c", 0.1459, 0.25, 0.2344], ["As", "4c", 0.0018, 0.25, 0.7114], ["S", "4c", 0.3134, 0.25, 0.2371]], "relaxed_in": "r²SCAN", "before_relaxation": {"source": "a calculated one from the Materials Project", "space_group": "Pnma", "cell": {"a": 17.129, "b": 3.845, "c": 3.891}, "sites": [["Gd", "4c", 0.146, 0.25, 0.2364], ["As", "4c", 0.0014, 0.25, 0.7126], ["S", "4c", 0.3133, 0.25, 0.2391]]}}, "notes_on_the_results": {"notes": ["The states at the Fermi level are averaged over about 0.1 eV. The mesh of k-points doesn't resolve so few, so they and the Sommerfeld coefficient are only rough.", "The formation energy is relative to ferromagnetic hcp Gd, black As (not its usual form) and orthorhombic S₈.", "Another structure of this formula, one built by analogy with a form of GdPS, in space group Cmce, is level with the crystal, and has nearly the same volume.", "The relaxed crystal is itself among the listed phases, one from the Materials Project, and the Materials Project or the COD lists a sample in its space group.", "In rougher runs, whose k-points may differ, another magnetic order has nearly the lowest one's energy, and a gap in r²SCAN that is about 0.6 eV wider.", "Any gap is under 0.05 eV, as the valence and conduction bands touch or nearly do. They are at most 0.03 eV apart.", "Its bands, in r²SCAN, touch or overlap only slightly, and that functional can close a real gap."]}, "run_times": {"relaxation_and_ground_state": ["r²SCAN single point (12 atoms, 40 k-points, spin-polarised): 24 s on 4 vCPUs (AMD EPYC).", "r²SCAN single point, 18 runs (spin-polarised): from 13 s (12 atoms, 200 k-points, light settings) to 90 s (24 atoms, 180 k-points) on 16 vCPUs (AMD EPYC), summing to 8.4 min.", "r²SCAN relaxation, 5 runs (spin-polarised): from 31 s (12 atoms, 160 k-points, 6 steps) to 1.9 min (24 atoms, 180 k-points, 6 steps) on 16 vCPUs (AMD EPYC), summing to 5.9 min.", "r²SCAN single point with band energies, 4 runs (24 atoms, 180 k-points, spin-polarised): from 62 s (bands at 8 k-points) to 4.4 min (bands at 86 k-points) on 16 vCPUs (AMD EPYC), summing to 8.4 min.", "Together these used 6.1 vCPU-hours."]}}